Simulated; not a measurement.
{"formula": "Sc2TeS", "space_group": "R3m", "property": "electron–phonon coupling and superconductivity", "method": {"name": "An attempt at harmonic phonons and their coupling to the electrons by linear response in r²SCAN, without spin–orbit coupling, and then at the isotropic Eliashberg equations, with an assumed μ* of 0.13, the conventional value (arXiv:cond-mat/9604124), which we take at the phonons' root mean square energy", "program": "dft"}, "notes": ["The DFT code relaxed the crystal again in r²SCAN, where its volume is the same. Linear response gave its harmonic phonons and their coupling to the electrons, on a mesh that stands for a supercell 11 Å wide. The electrons' smearing of 0.4 eV, with which the phonons were calculated, can hide a weak charge-density wave. For the sums over the Fermi surface, the phonons and their coupling were interpolated onto a much denser mesh.", "With an eighth of the points on the mesh for the Fermi surface, λ comes out within 1%. The full mesh's density of states is within 3% of the converged one. The phonons' own mesh wasn't refined. At q = (0, 0, 1.5) and q = (0.5, 0, 0.5) in the reciprocal axes of the cell that is given, where a distortion would double the primitive cell, the phonons are merely interpolated, so an instability there could be missed."], "caution": "Some of these results are doubtful; see the notes after them.", "values": {"electron_phonon_coupling_lambda": null, "superconducting_temperature_K": null}, "structure": {"cell": {"a": 3.809, "c": 20.165}, "sites": [["Sc", "3a", 0, 0, 0], ["Sc", "3a", 0, 0, 0.197], ["Te", "3a", 0, 0, 0.4306], ["S", "3a", 0, 0, 0.6013]], "relaxed_in": "r²SCAN", "starting_structure": "a calculated one from the Alexandria database"}, "ground_state": {"method": "r²SCAN", "program": "dft", "energy_above_hull_meV_per_atom": 41, "magnetic_order": "none"}, "notes_on_the_results": {"notes": ["No value is given. It is a semimetal or a poor metal, with a plasma energy of 1.0 eV in r²SCAN, whose few carriers depend too much on the functional and the mesh.", "The run's numbers follow all the same. They may be far off.", "Coupling: λ = 0.07, with 0.12 states per eV per atom at r²SCAN's Fermi level. The phonons that couple have a logarithmic mean of 21.8 meV and a root mean square of 25.8 meV, so λ⟨ω²⟩ = 44 meV². That product goes inversely as the mass of the atoms that move, so it weighs light atoms most, and compares the strength of scattering only between crystals of like masses. The highest phonon is 41.2 meV.", "Phonons under 24.2 meV give half of λ. By wavevector, the 14% of the zone that couples most strongly gives half. The three lowest of the 12 branches give 19%. By the atoms that move, Sc gives 0.04, Te gives 0.01 and S gives 0.01.", "Transition: the isotropic Eliashberg equations give none down to 0.1 K with an assumed repulsion of μ* = 0.13, or even 0.10.", "The coupling makes the electrons 1 + λ = 1.07 times as heavy, and with that their heat capacity over the temperature is γ = 1.17 mJ/(mol K²) per formula unit. The bands alone give a plasma energy of E = 1.0 eV and a Fermi speed of v = 0.26 × 10⁶ m/s, in the mean over directions. With no isotropic transition, no gap, penetration depth or coherence length is given.", "The remaining notes are on the crystal's structure and ground state.", "The crystal lies 41 meV per atom above another structure of this formula, one built by analogy with a form of Sc₂CTe, in space group P6_3/mmc.", "The ground state's bands, in r²SCAN, touch or overlap only slightly, and that functional can close a real gap."], "on_the_method": {"known_error": "In our tests on 39 superconductors it gave 0.3 to 5.5 times the measured transition temperature, and typically 1.3 times, on 20 its λ was typically 1.5 times the value inferred from experiment, and a few metals that hardly superconduct, or don't, got transitions of up to 12 K. Those runs had passed the checks that this one failed."}}, "run_times": {"this_property": ["r²SCAN single point (4 atoms, 108 k-points): 3 s on 4 vCPUs (Intel Xeon 6975P-C).", "r²SCAN relaxation, 2 runs (4 atoms, 2 steps): 11 s (500 k-points) and 41 s (2,916 k-points) on 4 vCPUs (Intel Xeon).", "r²SCAN DFPT electron–phonon coupling with its ground state, Boltzmann resistivity and Eliashberg equations (4 atoms, 432 k-points, 16-point q-mesh, 8,192-point fine k- and q-mesh): 8.4 min on 16 vCPUs (AMD EPYC).", "Together these used 2.3 vCPU-hours."]}}